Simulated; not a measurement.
{"formula": "C6H7NO2", "space_group": "P-1", "property": "Bader charges", "method": {"name": "r²SCAN+rVV10, with Bader's analysis of the density", "program": "our DFT code", "known_error": "In our tests on over 100 crystals, our DFT code's and VASP's mean charges of an element differed by 0.01 e in the median, and by about 0.3 e at most, in perchlorates, where our DFT code's match a calculation with all the electrons."}, "notes": ["Sites are numbered by element in the order of the structure's list, and are given only where an element's atoms differ by 0.05 e or more.", "A Bader charge is not an oxidation state: in a salt it's usually smaller, and in an alloy it also counts how the atoms share the space.", "Our own script averages the atoms' charges, and gives any maximum of the density on a bond between two like atoms of a non-metal or metalloid to those atoms.", "The remaining notes are on the crystal's structure and ground state.", "In a crystal of molecules, the gap in r²SCAN+rVV10 was typically 35 to 45% narrower than by G₀W₀ in our tests."], "values": {"mean_charges_e": {"C": 0.35, "H": 0.24, "O": -1.2, "N": -1.33}, "charges_of_unlike_sites_e": {"C1": -0.02, "C2": 0.54, "C3": 1.09, "C4": -0.02, "C5": -0.02, "C6": 0.53, "H1": 0.08, "H2": 0.08, "H3": 0.62, "H4": 0.06, "H5": 0.63, "H6": 0.1, "H7": 0.08}, "mean_basin_volumes_Å3": {"C": 9.1, "H": 4.8, "O": 16.0, "N": 14.6}}, "structure": {"cell": {"a": 6.229, "b": 6.771, "c": 7.525, "alpha": 84.8, "beta": 69.85, "gamma": 66.7}, "sites": [["C", "2i", 0.0315, 0.2066, 0.1704], ["C", "2i", 0.0675, 0.2247, 0.9781], ["C", "2i", 0.1775, 0.1991, 0.4464], ["C", "2i", 0.2032, 0.226, 0.2391], ["C", "2i", 0.4041, 0.2631, 0.1103], ["C", "2i", 0.428, 0.2753, 0.9202], ["H", "2i", 0.0627, 0.7869, 0.082], ["H", "2i", 0.1285, 0.8208, 0.7335], ["H", "2i", 0.1603, 0.5871, 0.4583], ["H", "2i", 0.2675, 0.0268, 0.4672], ["H", "2i", 0.2879, 0.2892, 0.6295], ["H", "2i", 0.4142, 0.7017, 0.1846], ["H", "2i", 0.4597, 0.719, 0.8413], ["O", "2i", 0.0706, 0.7388, 0.4352], ["O", "2i", 0.2978, 0.3148, 0.4924], ["N", "2i", 0.2627, 0.2565, 0.8544]], "relaxed_in": "r²SCAN+rVV10", "starting_structure": "a measured one from the Crystallography Open Database"}, "ground_state": {"method": "r²SCAN+rVV10", "program": "our DFT code", "energy_above_hull_meV_per_atom": 205, "magnetic_order": "none"}, "notes_on_the_results": {"notes": ["The remaining notes are on the crystal's structure and ground state.", "Its volume ends 5% smaller than in the measured structure from which it began. The calculation leaves out thermal and zero-point expansion.", "Another structure of this formula, a measured one (COD 2238639) in space group P2_1/c, made of separate C₆H₇O₂N molecules whose atoms are bonded differently, lies 73 meV per atom below the crystal."]}, "run_times": {"this_property": ["Our DFT code, r²SCAN+rVV10 single point with Bader charges (32 atoms, 168 k-points): 11 s on 16 vCPUs (AMD EPYC)."]}}